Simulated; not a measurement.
{"material": "amorphous Ta₅₉Al₁₈Zr₁₈Si₅ oxide", "nominal_atomic_percent": {"Al": 5.62, "O": 68.8, "Si": 1.56, "Ta": 18.41, "Zr": 5.62}, "how_its_cells_were_made": "The learned potential PET-MAD-S 1.6 cooled 6 melts of about 100 atoms (starting temperature 3900 to 4300 K) at 85 to 94 K/ps, with its pressure corrected to DFT's, to 45% of their starting temperature, and then to 300 K in a few ps. VASP, in r²SCAN+rVV10 without spin, then relaxed each glass's atoms and volume at 0 K. Springs kept the hot anions from pairing. So fast a quench leaves more disorder than a real glass has, and the composition may really crystallise or unmix.", "cells": 6, "density": {"method": "The volume that VASP's r²SCAN+rVV10 gave after the learned potential's quench.", "known_error": "It was 4% from the measured density (root mean square) in 45 oxide glasses and dense films.", "g_per_cm3": 6.45}, "thermal_conductivity": {"method": "Calculated by the harmonic theory of Allen and Feldman, in r²SCAN+rVV10 without spin, by our plane-wave PAW DFT code. That relaxed each cell's atoms again at its volume, to 0.003 eV/Å, and found its force constants by perturbation theory, at 500 eV and Γ. They were interpolated to 4×4×4 wavevectors, with the long-ranged forces of the Born charges. A mode's diffusivity sums its couplings to the others by the heat flux, and we gave that sum's delta function a Gaussian's standard deviation of 1.1 to 1.2 meV, which is four spacings of the lower half of the modes. The modes have Bose–Einstein statistics, and the structure is frozen at every temperature. Anharmonicity, the long free paths of sound waves, any electrons' heat and a film's interfaces are left out.", "known_error": "It usually reads low, and it failed its check on films. For about 55 bulk oxide glasses at room temperature, it gave a median 0.8 of the measured value, and 0.65 to 1.1 for eight in ten. About a quarter of those were measured as diffusivities, which we multiplied by our own heat capacities. For 19 oxide and nitride films the median was 0.8 too, but that range was 0.5 to 1.6, and it predicted the changes between one laboratory's films no better than assuming none. In–Zn and In–Ga–Zn oxides read 0.45 to 0.75, and no oxide of Hf or Zr could be checked. Other temperatures are nearly unchecked, and the cold values can be much lower still, as Si₃N₄'s was at 100 K.", "numerical_tests": "In tests on three to fourteen oxide cells each, other k-points, a higher cutoff or HSE06 moved the value at 300 K by under 2%. Twice the atoms moved Al₂O₃'s by 2%, and SiO₂'s by −1 ± 8%. VASP's force constants, with our own sum, agreed within 3% in two cells.", "cautions": ["Some of these results are doubtful; see the notes after them."], "at_300_k_w_per_m_k": 0.742, "its_standard_error_over_the_cells": 0.009, "by_cell_at_300_k_w_per_m_k": {"1": 0.73, "2": 0.724, "3": 0.758, "4": 0.771, "5": 0.715, "6": 0.752}, "thermal_diffusivity_at_300_k_mm2_per_s": 0.33, "by_temperature_w_per_m_k": {"100 K": 0.372, "150 K": 0.509, "200 K": 0.61, "250 K": 0.685, "300 K": 0.742, "400 K": 0.816, "500 K": 0.86, "600 K": 0.888}, "notes_on_the_results": {"cautions": ["In cell 4, some interpolated modes away from Γ are imaginary, and are left out."]}}, "minimum_thermal_conductivity": {"method": "Cahill and Pohl's formula, for comparison, with the speeds of sound from Voigt's averages of VASP's r²SCAN+rVV10 elastic constants. For those a learned potential proposed how the ions follow a strain.", "known_error": "For about 75 oxides and nitrides, the value at 300 K was a median 1.0 times the measured one, and 0.7 to 1.6 for eight in ten. Such cells' Young's moduli average about a fifth under the measured ones, so the speeds are probably a tenth low.", "longitudinal_and_transverse_speeds_km_per_s": [4.41, 2.39], "at_300_k_w_per_m_k": 0.84, "at_high_temperature_w_per_m_k": 0.92}, "thermodynamics": {"method": "Our harmonic sums over the same r²SCAN+rVV10 modes of our DFT code, at constant volume.", "known_error": "They weren't checked against measurements. They leave out anharmonicity, expansion, the glass transition and the configurational entropy.", "heat_capacity_j_per_g_k": {"100 K": 0.142, "150 K": 0.214, "200 K": 0.271, "250 K": 0.315, "300 K": 0.349, "400 K": 0.394, "500 K": 0.422, "600 K": 0.439}, "vibrational_entropy_at_300_k_j_per_k_and_mole_of_atoms": 18.8, "zero_point_energy_mev_per_atom": 75.7}, "vibrations": {"method": "Our sums over the same harmonic r²SCAN+rVV10 modes and Allen–Feldman diffusivities of our DFT code, with the cells pooled. A participation ratio is 1 where all atoms share a mode's energy equally.", "known_error": "They weren't checked against measurements. In four cells of various glasses, VASP's wavenumbers agreed within about 5 cm⁻¹ (root mean square). So small a cell describes the lowest band poorly, and overstates a localised mode's participation ratio.", "columns": ["per cent of the modes", "their mean diffusivity in mm²/s", "per cent of the conductivity at 300 K", "their mean participation ratio at Γ", "per cent of the infrared intensity at Γ, by the Born charges of every cell"], "by_wavenumber_per_cm": {"0 to 100": [9.3, 0.556, 21.6, 0.23, 0.6], "100 to 200": [16.1, 0.372, 24.2, 0.35, 3.8], "200 to 300": [16.3, 0.321, 19.6, 0.4, 10.3], "300 to 400": [14.0, 0.285, 13.3, 0.38, 13.2], "400 to 500": [12.0, 0.22, 7.7, 0.29, 13.4], "500 to 600": [9.2, 0.202, 4.6, 0.22, 16.8], "600 to 700": [7.5, 0.256, 3.8, 0.2, 17.6], "700 to 800": [5.5, 0.304, 2.7, 0.22, 11.0], "800 to 900": [5.0, 0.301, 1.9, 0.2, 7.0], "900 to 1000": [3.8, 0.176, 0.6, 0.12, 4.0], "1000 to 1100": [1.3, 0.097, 0.1, 0.05, 2.3], "1100 to 1200": [0.1, 0.073, 0.0, 0.02, 0.2]}}, "dielectric_response": {"method": "Perturbation theory in r²SCAN+rVV10 by our DFT code, on a shifted 2×2×2 mesh, with the ions' part from the harmonic modes at Γ. One soft mode can dominate that part in a cell, so these are medians over every cell.", "known_error": "These weren't themselves checked against measurements. In 356 oxide cells both constants were a median 2% above those of a method in VASP, whose static constant erred by about 25% against measured oxides. That one was 1.6 to 1.8 times too high for five of nine films with much La or Zr, and only 0.4 to 0.6 of the four highest measured constants, those of Nb₂O₅, SrTa₂O₆, LaLuO₃ and a bismuth borate.", "electronic_dielectric_constant": 3.99, "static_dielectric_constant": 15.6, "mean_born_charges_e": {"Al": 3.24, "O": -2.32, "Si": 3.93, "Ta": 5.75, "Zr": 5.33}}, "run_times": ["r²SCAN+rVV10 relaxation, perturbation theory with a field and Allen–Feldman sums in our DFT code, 6 runs (99 to 102 atoms): 497 to 655 s each on 16 vCPUs (AMD EPYC)."]}